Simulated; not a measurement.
{"formula": "CoMnCrO4", "space_group": "Imma", "property": "magnetic ordering temperature, exchange couplings and magnons", "method": {"name": "r²SCAN+U (U = 2.3 eV on Co, 1.7 eV on Mn and 1 eV on Cr) fit to collinear orders' energies, with a classical Monte Carlo", "program": "The DFT code and UppASD 6.0.2", "known_error": "On oxides and fluorides with a U it was mostly too low, and came within a quarter of the measured ordering temperature for 7 of 9 in our first test but only 1 of 11 in a second, where it gave 0.1 to 2 times the measured one, and it was far too high for a ferromagnetic iodide."}, "notes": ["These values belong to the calculated collinear order, which may well not be the real one, and another order would have others.", "The couplings are from the energies of collinear orders, with the relaxed crystal held. 34 runs were made, in cells of up to 28 atoms. The k-meshes have 32 to 64 points. The order's distortion, which is averaged out of the structure, is left out of these runs too. It lowers the calculated order, so the model can understate that order's stability and its ordering temperature.", "The model leaves out anisotropy, which can hold a collinear order against a small gain.", "The Curie–Weiss temperature is much rougher than an ordering temperature, and can have the wrong sign where couplings compete.", "A coupling's neighbours are the number of such pairs that an atom of its first site has, on average.", "With a U the couplings and magnons may still be too strong. Classical spins order too low, which can hide that in the temperature.", "The remaining notes are on the crystal's structure and ground state.", "In our tests on oxides, the gap in r²SCAN with a U missed measured ones by 0.5 eV on average, and was about as often too wide as too narrow.", "r²SCAN+U can choose the wrong magnetic order, or give one to a crystal that really has none."], "caution": "Some of these results are doubtful; see the notes after them.", "structure": {"cell": {"a": 5.86, "b": 5.899, "c": 8.348}, "sites": [["Co", "4c", 0.25, 0.25, 0.25], ["Mn", "4e", 0, 0.25, 0.6244], ["Cr", "4a", 0, 0, 0], ["O", "8h", 0, 0.0333, 0.2379], ["O", "8i", 0.2253, 0.25, 0.0182]], "relaxed_in": "r²SCAN+U (U = 2.3 eV on Co, 1.7 eV on Mn and 1 eV on Cr)", "starting_structure": "a calculated one from the Materials Project"}, "values": {"neel_temperature_K": null, "mean_field_temperature_K": null, "curie_weiss_temperature_K": -101, "model_keeps_the_order": false, "magnon_bandwidth_meV": null, "mean_spins_with_what_they_induce_μB": {"Mn": 5.0, "Cr": 3.0}, "chief_couplings": [{"pair": "Cr–Cr", "distance_Å": 2.95, "neighbours": 2, "spins": "opposed", "J_meV": -6.02}, {"pair": "Cr–Cr", "distance_Å": 5.9, "neighbours": 2, "spins": "parallel", "J_meV": -1.1}, {"pair": "Mn–Cr", "distance_Å": 3.44, "neighbours": 4, "spins": "half opposed", "J_meV": -3.13}, {"pair": "Mn–Cr", "distance_Å": 3.46, "neighbours": 2, "spins": "half opposed", "J_meV": -0.75}, {"pair": "Mn–Mn", "distance_Å": 3.61, "neighbours": 2, "spins": "opposed", "J_meV": -5.72}, {"pair": "Mn–Mn", "distance_Å": 3.61, "neighbours": 2, "spins": "parallel", "J_meV": -4.35}, {"pair": "Mn–Mn", "distance_Å": 5.89, "neighbours": 2, "spins": "parallel", "J_meV": -1.25}, {"pair": "Mn–Mn", "distance_Å": 5.89, "neighbours": 8, "spins": "opposed", "J_meV": -0.69}, {"pair": "Mn–Mn", "distance_Å": 6.9, "neighbours": 2, "spins": "parallel", "J_meV": 7.3}]}, "ground_state": {"method": "r²SCAN+U", "program": "dft", "energy_above_hull_meV_per_atom": 75, "magnetic_order": "antiferromagnetic"}, "notes_on_the_results": {"notes": ["They are fitted to E = −Σ J e·e over pairs of unit vectors, so a positive J favours parallel spins. There are 20 couplings, out to 6.9 Å, which take in those of longer bonds. Of the couplings, 11 are too small to tell from none, and taken as none. The fit has no separate term for 2 bonds within that reach, the shortest at 6.84 Å, so their couplings are either missing or taken in by others. The fit misses the energies by 0.64 meV per spin, where those energies span 24 meV per spin. So large a misfit could hide weak couplings that matter, so the results are rough. One of the orders lies 2.2 meV per spin below the calculated order.", "All of one atom's couplings add up to: Mn +20.4, Cr +9.83 meV. In such a sum each counts as positive where it favours this order. In the model, parallel spins lie 22 meV per spin above this order, with the structure held.", "Cooled in UppASD, the model ends in a spiral or canted state, 3.4 meV per spin below this order. That gain is 30.8% of the cooled state's energy. In that state the Mn–Cr pairs at 3.44 Å that are parallel in this order have a mean cosine of −0.67, and the Mn–Mn pairs at 3.61 Å that are parallel in this order have a mean cosine of −1.00.", "In a classical Monte Carlo (UppASD) the cooled state orders at 61 K, against 109 K in mean field. Since that state isn't the collinear order that was calculated, neither of its temperatures is given as a value.", "With the same couplings, quantum spins that all had one S would have mean-field and Curie–Weiss temperatures (S + 1)/S times as large as these classical ones. But the model's moments differ in size, and if the real spins do too, no such factor holds.", "The remaining notes are on the crystal's structure and ground state.", "In its magnetic order, a distortion shifts atoms by up to 0.01 Å, which is averaged out in the structure that is given."]}, "run_times": {"this_property": ["r²SCAN+U single point, 12 runs (spin-polarised): from 26 s (14 atoms, 4×4×4 k-mesh) to 4.3 min (28 atoms, 36 k-points) on 4 vCPUs (Intel Xeon), summing to 19 min.", "r²SCAN+U single point, 22 runs (28 atoms, spin-polarised): from 21 s to 2.9 min (both of those: 32 k-points) on 16 vCPUs, summing to 25 min.", "UppASD, classical Heisenberg Monte Carlo temperature scan with the model's ground state (8 spins and 64 couplings per cell, supercells of some thousands of spins): 29 s on 16 vCPUs (AMD EPYC).", "Together these used 8.2 vCPU-hours."]}}